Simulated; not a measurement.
{"formula": "Mo2Te3Se", "space_group": "P3m1", "property": "lattice thermal conductivity", "of": {"temperature_K": 600}, "method": {"name": "the phonons' Boltzmann equation with three-phonon, four-phonon and isotope scattering, and wave-like tunnelling between branches, on forces from r²SCAN+rVV10", "program": "The DFT code, phono3py 4.13 and FourPhonon 1.3, with our own scripts for the force constants", "known_error": "In our test of r²SCAN+rVV10 near 300 K on 14 crystals of layers or chains, and none of molecules, it was typically a factor of 1.4 from the measured value, and mostly too high."}, "notes": ["Te and Se are ordered here on sites with like surroundings, over which a real sample may mix them at random. The conductivity is the ordered model's. Scattering by disorder is left out, so the disordered alloy's may be several times lower, above all where it mixes unlike masses.", "The conductivity is a mean over directions, for the perfect lattice as it is at 0 K, whether or not that survives to this temperature.", "The force constants were fitted to the forces in 186 randomly displaced supercells, with Born charges found by perturbation theory with r²SCAN.", "Across weak bonds the value is the least sure: in three layered crystals, other random supercells moved it by 11 to 24%, and the ratio of the best direction to the worst by up to 37%.", "The strongest bonds set the cubic forces' share, which says little of a loosely held atom.", "The carriers' medians are weighted by the heat that each mode carries, and that of the free path needn't be the product of the other two. These medians follow whichever modes still carry the heat, so more scattering can raise them.", "The carriers' speed along a direction is only its part that way, and the figures that name no direction are of the mean.", "Branches are counted from the lowest at each wavevector.", "The phonons' mesh has 2,205 wavevectors, and a listed mode's share of the heat is that of all its equivalent wavevectors together. The modes nearest Γ also stand for the longer waves that the mesh misses, so their shares, and those of the lowest frequencies, depend on the mesh.", "Tunnelling between branches is in the conductivity, and is left out of the shares of the heat and of the medians.", "The grains' walls are taken to scatter every phonon. The values by axis within one grain include tunnelling.", "An element's sites are numbered in the order in which the structure lists them.", "Wavevectors q are in the reciprocal axes of the conventional cell.", "The values leave out spin–orbit coupling.", "The remaining notes are on the crystal's structure and ground state.", "Without spin–orbit coupling, a narrow gap in r²SCAN+rVV10 of a compound of Sb, Te, Hg or Tl can be too wide as well as too narrow."], "caution": "The crystal's structure or ground state is in some doubt; see the notes after the results.", "structure": {"cell": {"a": 3.481, "c": 13.903}, "sites": [["Mo", "1a", 0, 0, 0], ["Mo", "1b", "1/3", "2/3", 0.4844], ["Te", "1a", 0, 0, 0.3535], ["Te", "1a", 0, 0, 0.6149], ["Te", "1b", "1/3", "2/3", 0.8683], ["Se", "1b", "1/3", "2/3", 0.114]], "relaxed_in": "r²SCAN+rVV10", "starting_structure": "a calculated one from the Materials Project"}, "values": {"conductivity_W_per_m_K": 9.4, "conductivity_by_axis_W_per_m_K": {"a": 14, "b": 14, "c": 0.81}, "isotopically_pure_conductivity_W_per_m_K": 9.7, "conductivity_in_100_nm_grains_W_per_m_K": 5.9, "conductivity_by_axis_within_one_100_nm_grain_W_per_m_K": {"a": 8.6, "b": 8.6, "c": 0.37}, "frequency_below_which_heat_is_carried_in_100_nm_grains_cm-1": {"50%": 64, "90%": 110}, "percent_of_heat_by_the_lowest_three_branches_in_100_nm_grains": 49, "lattice_thermal_diffusivity_mm2_per_s": 5.6, "isochoric_heat_capacity_MJ_per_m3_K": 1.68, "heat_carriers": {"median_free_path_nm": 48, "median_speed_km_per_s": 2.3, "median_lifetime_ps": 16, "percent_of_heat_capacity_that_carries_half_the_heat": 3.1}, "heat_carriers_along_the_best_direction": {"median_speed_km_per_s": 2.0, "median_lifetime_ps": 15, "percent_of_heat_capacity_that_carries_half_the_heat": 2.1}, "heat_carriers_along_the_worst_direction": {"median_speed_km_per_s": 1.4, "median_lifetime_ps": 56, "percent_of_heat_capacity_that_carries_half_the_heat": 0.07}, "frequency_below_which_heat_is_carried_cm-1": {"50%": 57, "90%": 101}, "percent_of_heat_by_frequency_cm-1": {"0 to 20": 6, "20 to 40": 24, "40 to 60": 26, "60 to 80": 21, "80 to 100": 13, "100 to 120": 6, "over 120": 5}, "percent_of_heat_by_branch": {"1": 15, "2": 16, "3": 21, "4": 13, "5": 17, "6": 13, "7 to 18": 4}, "modes_that_carry_the_most_heat": [{"branch": 3, "at": "q = (1/21, 0, 0)", "equivalent_wavevectors": 6, "frequency_cm-1": 23, "speed_km_per_s": 4.3, "lifetime_ps": 100, "percent_of_heat": 3.2}, {"branch": 3, "at": "q = (0, 1/21, 1/5)", "equivalent_wavevectors": 6, "frequency_cm-1": 24, "speed_km_per_s": 4.0, "lifetime_ps": 73, "percent_of_heat": 1.8}, {"branch": 3, "at": "q = (1/21, 0, 1/5)", "equivalent_wavevectors": 6, "frequency_cm-1": 24, "speed_km_per_s": 4.0, "lifetime_ps": 73, "percent_of_heat": 1.8}, {"branch": 5, "at": "q = (1/21, 1/21, 1/5)", "equivalent_wavevectors": 12, "frequency_cm-1": 40, "speed_km_per_s": 3.9, "lifetime_ps": 44, "percent_of_heat": 1.7}, {"branch": 2, "at": "q = (1/21, 0, 0)", "equivalent_wavevectors": 6, "frequency_cm-1": 14, "speed_km_per_s": 2.6, "lifetime_ps": 130, "percent_of_heat": 1.5}, {"branch": 5, "at": "q = (1/21, 1/21, 0)", "equivalent_wavevectors": 6, "frequency_cm-1": 39, "speed_km_per_s": 4.0, "lifetime_ps": 51, "percent_of_heat": 1.1}, {"branch": 5, "at": "q = (1/21, 1/21, 2/5)", "equivalent_wavevectors": 12, "frequency_cm-1": 42, "speed_km_per_s": 3.6, "lifetime_ps": 32, "percent_of_heat": 0.9}, {"branch": 5, "at": "q = (2/21, 1/21, 0)", "equivalent_wavevectors": 12, "frequency_cm-1": 58, "speed_km_per_s": 3.6, "lifetime_ps": 26, "percent_of_heat": 0.7}], "heat_capacity_weighted_anharmonic_linewidth_percent_of_frequency": 0.86, "cubic_forces_at_classical_thermal_displacements_percent_of_harmonic": 19, "four_phonon_percent_of_heat_carrying_phonons_scattering": 5, "tunnelling_percent_of_conductivity": 1}, "ground_state": {"method": "r²SCAN+rVV10", "program": "dft", "energy_above_hull_meV_per_atom": 21, "magnetic_order": "none"}, "notes_on_the_results": {"notes": ["The conductivity would be 7% higher without four-phonon scattering, and 14% lower in the relaxation-time approximation.", "Our own correction for the longest sound waves, which phono3py's mesh samples poorly, gives 5% of the conductivity.", "By the fitted force constants, the lowest optical mode at Γ is 24 cm⁻¹, moving the atoms mostly perpendicular to c, with 57% of its kinetic energy on Te (23% on Te3 and 17% on Te1), 30% on Mo (17% on Mo1 and 13% on Mo2) and 14% on Se; and the lowest mode of the waves that double the cell, at A, is 16 cm⁻¹, moving the atoms mostly perpendicular to c, with 68% of its kinetic energy on Te (30% on Te2 and 29% on Te1) and 28% on Mo (22% on Mo2). Under 40 cm⁻¹ the fit can be off by tens of cm⁻¹, and can hide a weak instability. A mode can be low because its atoms are heavy, so these shares needn't show which atom is held most loosely.", "A separate calculation of its harmonic spectrum, by frozen waves, found no imaginary mode at its own wavevectors.", "The remaining notes are on the crystal's structure and ground state.", "Learned potentials relaxed some other structures of this formula and put them higher, and DFT didn't calculate them, so one may still be lower."]}, "run_times": {"this_property": ["Drawing of randomly displaced supercells: 1 s on 4 vCPUs (AMD EPYC).", "r²SCAN+rVV10 single point, 142 runs: from 7 s (24 atoms, 18 k-points) to 20 s (30 atoms, 20 k-points) on 16 vCPUs, summing to 29 min.", "r²SCAN+rVV10 single point, 48 runs (18 atoms): from 17 s (18 k-points) to 24 s (20 k-points) on 4 vCPUs (AMD EPYC), summing to 16 min.", "r²SCAN DFPT permittivity and Born charges with their ground state (6 atoms, 225 k-points, further k-points of its own for the field's response): 53 s on 4 vCPUs (Intel Xeon 6975P-C).", "phono3py and FourPhonon, phonon Boltzmann transport with three-phonon scattering and randomly sampled four-phonon processes, after a fit of force constants to given forces (6 atoms, 2,205 three-phonon q-points): 4.5 min on 16 vCPUs (AMD EPYC).", "Together these used 10 vCPU-hours."]}}